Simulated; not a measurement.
{"formula": "NiIr2Sn4", "space_group": "R-3m", "property": "Mössbauer parameters", "of": {"nucleus": "119Sn"}, "method": {"name": "r²SCAN", "program": "dft", "known_error": "In our tests its isomer shifts missed 27 measured ones by 0.12 mm/s on average, and its splittings were typically a quarter off, and too large for tin(II)."}, "notes": ["The parameters are for atoms at rest. Velocities are for the γ ray of 23.87 keV. The splitting has the sign of eQVzz, for the excited level's tabulated quadrupole moment Q of −132 mb (Stone, IAEA, INDC(NDS)-0833, 2021). A site's number counts its element's sites in the structure's order.", "The isomer shift is against CaSnO₃ or SnO₂, from the density at the nucleus by a straight line that is fitted to the measured shifts of 27 sites. How well it ranks similar crystals hasn't been tested.", "Spin–orbit coupling is left out, which can move the gradients at and beside Ir and Sn. In our tests it moved some heavy elements' by next to nothing, and Bi's in Bi₂Se₃ by over half."], "values": {"sites": {"Sn1": {"isomer_shift_mm_per_s": 1.66, "quadrupole_splitting_mm_per_s": -0.28, "Vzz_1e21_V_per_m2": 3.39, "asymmetry": 0, "Vzz_axis": "along c (towards a neighbouring Ir)"}, "Sn2": {"isomer_shift_mm_per_s": 1.82, "quadrupole_splitting_mm_per_s": -0.8, "Vzz_1e21_V_per_m2": 9.69, "asymmetry": 0, "Vzz_axis": "along c"}}, "mean_isomer_shift_mm_per_s": 1.74}, "structure": {"cell": {"a": 4.171, "c": 27.465}, "sites": [["Ni", "3a", 0, 0, 0], ["Ir", "6c", 0, 0, 0.0946], ["Sn", "6c", 0, 0, 0.1997], ["Sn", "6c", 0, 0, 0.3771]], "relaxed_in": "r²SCAN", "starting_structure": "a calculated one from the Alexandria database"}, "ground_state": {"method": "r²SCAN", "program": "dft", "energy_above_hull_meV_per_atom": 49, "magnetic_order": "none"}, "notes_on_the_results": {"notes": ["By Löwdin's projections, Sn1's valence shell holds 1.36 s and 2.51 p electrons, of which the p orbital along the axis of Vzz holds 0.85 electrons, and the two across it 0.83 each on average; Sn2's valence shell holds 1.50 s and 2.66 p electrons, of which the p orbital along the axis of Vzz holds 0.81 electrons, and the two across it 0.92 each on average. These counts move charge from anions to cations, so they compare only between sites with like neighbours, and to about 0.03 electron. In our tests an imbalance of under 0.2 electron followed the gradient poorly. In a few test crystals an s electron was worth about +3.6 mm/s of shift, and a p electron −0.4."]}, "run_times": {"this_property": ["r²SCAN single point with electric field gradients (7 atoms, 3,267 k-points): 13 s on 16 vCPUs (AMD EPYC).", "r²SCAN single point with electric field gradients (7 atoms, 1,350 k-points): 25 s on 4 vCPUs (AMD EPYC).", "r²SCAN single point (7 atoms, 722 k-points): 13 s on 4 vCPUs (AMD EPYC).", "Together these used 6.0 vCPU-minutes."]}}